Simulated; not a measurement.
{"film": "amorphous InGaZnO₄ of low density (5.53 g/cm³)", "defect": "one added H", "series": "Added H atoms in amorphous InGaZnO₄ of low density (5.53 g/cm³), from site to site", "method": "Plane-wave PAW DFT in our DFT code, at the one k-point (¼, ¼, ¼) and at the film's own fixed lattice. r²SCAN found the structures, with the middle of a smooth cutoff at 330 eV in the searches and then at 540 eV. HSE06, DD-PBE0 and HISS are single points at those structures, at 510 eV. DD-PBE0 has 1/ε∞ = 0.292 of exact exchange, by the film's calculated ε∞, and HISS is a double range-separated hybrid. An even number of electrons was relaxed without spin, and then tested for a lower magnetic state in r²SCAN, but in the hybrids only at saddles with a narrow gap. \"HSE06, relaxed\" is no single point, but has each structure converged again in HSE06. At each charge DFT relaxed starting structures about the site, and for a full shell that stayed there a learned potential proposed more. The lowest form at the site was taken, which needn't be the lowest in the cell. Where hops were searched, it then settled, step by step, into any lower minimum that it reaches with its electrons kept, either over less than 0.2 eV or, if that minimum is no hop away, by a way no higher than its lowest hop. Values are for the settled form unless they say otherwise. H was searched throughout one sphere, of radius 3.5 Å about an O, so its forms lie at different places. At +1 it's a hydroxyl. At −1 it was searched as H⁻ on metal, and separately as a hydroxyl beside two electrons that metals trap within 4.2 Å of the H, and a level takes the lower of those in each method unless it says otherwise. That second search mostly began by drawing two metals together as the O between them made way. It had no learned potential, hops or settling, so how fast its form arises is unknown, and charge 0 wasn't started from it. A formation energy has the Fermi level at the conduction edge, counts O from ½O₂ and H from ½H₂ at rest, and has Kumagai and Oba's correction for a charge's images. A level (q/q′) is the Fermi level at which those charges tie. Levels are counted from the same method's conduction edge in the perfect cell, with its atoms at rest, so a negative one is in the gap and a positive one in the band. That edge is at Γ, from a 2×2×2 mesh. Electrons that spread over more than a quarter of the atoms are the band's, and give no value. Atoms' shares and charges, lengths and harmonic wavenumbers are r²SCAN's. A free energy adds the ideal gas and three modes for each atom that comes or goes, and no other change in the film's vibrations or edges. To see whether the glass itself had relaxed, each full shell's form was undone, with any missing O put back in the best of up to 25 holes. A form one hop away wasn't, and may include such a gain. It's the end of one of the lowest few hops, and others may end lower. In, Ga and Zn count as bonded to O within 2.65, 2.35 and 2.5 Å, and to H within 2.45, 2.2 and 2.25. A bond to O is broken or made if it passes that by 0.15 Å on both sides. Coordinates are in Å from the O, the vacant site, the H or the middle of two H.", "film's_making": "The film is modelled by 8 cubic, periodic and stoichiometric cells of 168 atoms, with no surface and no hydrogen of their own. A learned potential cooled each from a melt, at 10 K/ps from 1,900 to 700 K, in a swollen box that it then released, which left it less dense, with wider voids. r²SCAN relaxed the cells to zero pressure, though a cube keeps a shear stress of about 1 GPa, and aged them: it put a vacancy (neutral, and +2) or a proton at each O, or a hydride beside each metal atom, relaxed, undid that and relaxed again, and kept any form that was over 0.04 eV lower with no O–O or metal–metal bond. A wider search can still find lower ones. A sputtered or ALD film isn't made so, and its structure may differ.", "known_errors": "At 34 sites r²SCAN's search was repeated with twice the effort and another seed. Of their 60 forms, 49 kept their energy within 0.05 eV. Seven came out lower, by up to 0.4 eV (about 30% of r²SCAN's gap), and four higher, by up to 0.75. Forms in five compositions were relaxed again in cells eight times as large, in r²SCAN at the lower cutoff and with no new search. Some bare vacancies then gave their electrons to the band, and fell by 0.4 to 1.5 eV (30% of r²SCAN's gap or more), so the small cell can hold forms that a film wouldn't. They were all three neutral ones whose filled level lay within 0.3 eV of the conduction edge, three of 13 from there to 0.7, and seven of nine at +1 within 0.6, but none of 13 deeper forms. With electrons kept at the defect, 39 levels moved by 0.05 eV (root mean square; 4% of that gap), and 81 formation energies by 0.06, but 20 others, in which more than five atoms move over 0.5 Å, by 0.18 (15%). At the same structures, 16 r²SCAN levels differed in VASP by 0.04 eV, and 40 formation energies by 0.07 (root mean squares; 3 and 5% of the gap). From each method's conduction edge, 29 levels lay on average 0.57 eV higher in r²SCAN than in the RPA with G₀W₀'s edge, and 0.40 higher in HSE06 (19 and 14% of G₀W₀'s gap). DD-PBE0's and HISS's differed from the RPA's by 2 and 5% of it (root mean squares), though their gaps are 17% wider. Those tests were made before the hydroxyl was searched at −1. With about twice the starts its energy stayed within 0.05 eV at 17 of 24 sites, fell at six, by up to 0.3 eV (about 25% of r²SCAN's gap), and rose at one, by 0.4. A site then also starts from the whole cell's other minima, which lowered about one in eight, by a median of 0.3 eV and up to 1.2. Others may be missed by as much. In cells eight times as large, 20 forms with two electrons trapped beside one H were relaxed again too. Five of the nine whose filled level lay over r²SCAN's conduction edge or within 0.3 eV of it gave them to the band, but none of 11 deeper ones. With their electrons kept, their levels moved by 0.05 eV (root mean square; 3% of r²SCAN's gap). With the hydroxyl, 13 r²SCAN levels differed in VASP by 0.02 eV (2% of the gap), and 11 lay on average 0.57 eV over the RPA's, HSE06's 0.36 over, DD-PBE0's 0.04 under and HISS's 0.06 over (19, 12, 1 and 2% of G₀W₀'s gap). The correction for images puts its whole charge at the H, which by a model of two point charges lowers its level by about 0.02 eV.", "lab_check": "We found no measured thermodynamic level or formation energy of this defect in an amorphous film, so those and their trends with composition are unchecked. r²SCAN and HSE06 make H a shallow donor in crystalline ZnO, In₂O₃ and β-Ga₂O₃, as H or muonium is observed to be, while DD-PBE0 and HISS put its (+1/−1) level 0.3 eV under β-Ga₂O₃'s conduction edge. In dense amorphous InGaZnO₄ each method makes the lowest H⁺ stabler than the lowest H⁻ up to the conduction edge, in all eight cells, and in HSE06 no neutral atom was stable at any of 58 sites, as measured carriers and muons imply. A hydroxyl beside two trapped electrons, which was searched after that check, is stabler than the cell's lowest H⁺ at the edge in one of them in DD-PBE0 and HISS, and in none in r²SCAN or HSE06. With no bar set, H⁻'s filled level there (at the 50 or so sites where it stood out from the valence band) was on average 27% shallower in HSE06 than a measured state that grows with H but may be OH's, and 3 to 6% deeper in HISS and DD-PBE0. Five of hydrogen's harmonic wavenumbers in crystalline ZnO and In₂O₃ were 5.3% from measured ones in r²SCAN (root mean square, with the stretches' anharmonicity taken out), which just misses our bar of 5%. HSE06's gap of amorphous InGaZnO₄ is 21% under measured ones, and DD-PBE0's and HISS's are 8 to 9% over.", "cell": {"atoms": "In24 Ga24 Zn24 O96", "side_Å": 13.11, "film's_density_g/cm³": 5.53}, "site": "cell 1, site 110, an O that was chosen at random, apart from its cell's others", "cell's_gap_eV": {"r²SCAN": 1.36, "HSE06": 2.53, "DD-PBE0": 3.64, "HISS": 3.42, "HSE06, relaxed": 2.61}, "calculated_static_permittivity_in_the_correction": 11.0, "charges": [{"charge": "+1", "starting_structures": "50, of which 10 went to another place or bonding", "hydrogen_is": "a hydroxyl", "hydrogen": [{"nearest_O_Å": 0.974, "next_O_Å": 2.29, "between_those_O_Å": 3.16, "nearest_O's_metals": "Ga at 1.92 Å (4 O), Zn at 1.96 Å (4 O), Zn at 2.39 Å (5 O)", "Bader_charge_e": 0.6}], "from_the_chosen_site_Å": 2.57, "film's_change": {"furthest_move": "O by 0.53 Å", "move_over_0.5_Å": "1 O", "bonds_broken": "1 In–O"}, "atoms_within_3.5_Å_xyz": "H 0.00 0.00 0.00; O -0.72 0.49 -0.43; Zn -1.17 -0.89 -1.75; O 1.50 -1.73 -0.09; Ga -0.43 2.37 -0.20; O -1.21 -2.29 -0.19; O 0.89 2.32 1.05; O -1.20 0.16 2.42; Zn -1.46 -1.72 1.66; Zn -2.58 0.82 1.04; O 0.52 -0.93 -2.76; Zn 0.57 0.78 2.90; Ga 1.84 -1.81 -1.87; O 2.44 0.17 2.20; Zn 0.38 -3.35 0.17; Ga 2.70 1.73 1.26; O -2.10 2.68 0.51; Zn 2.76 -1.64 1.32", "H's_wavenumbers_cm⁻¹": [3604, 1044, 664], "formation_energy_eV": {"r²SCAN": -0.63, "HSE06": -0.44, "DD-PBE0": 0.02, "HISS": -0.09, "HSE06, relaxed": -0.42}, "of_which_the_images'_correction_in_r²SCAN_eV": 0.13, "to_add_for_a_free_energy_eV": {"for its H, against 0.05 bar of H₂": {"100 °C": 0.45}}}, {"charge": "0", "searched_without": "any start from the hydroxyl beside trapped electrons, which with one electron may be a form too, and the lowest", "starting_structures": "2, of which 2 gave electrons to the conduction band", "no_form": "r²SCAN found none here, and the hybrids weren't tried."}, {"charge": "−1", "searched_as": "H⁻ on metal", "starting_structures": "45, of which 9 went to another place or bonding and 2 gave electrons to the conduction band", "hydrogen_is": "H on metal", "hydrogen": [{"nearest_O_Å": 2.415, "its_metals": "In at 1.91 Å (5 O), In at 2.02 Å (5 O), Zn at 2.18 Å (4 O)", "Bader_charge_e": -0.48}], "from_the_chosen_site_Å": 2.54, "film's_change": {"furthest_move": "O by 0.39 Å"}, "atoms_within_3.5_Å_xyz": "H 0.00 0.00 0.00; In -0.32 -1.77 0.65; In 1.92 0.31 -0.52; Zn -0.80 1.78 0.99; O 1.15 2.06 0.51; O 1.78 -1.81 0.10; O -2.13 1.51 -0.32; O -2.30 -1.15 1.11; O -0.54 -2.39 -1.47; O 1.52 -0.03 -2.53; O 0.95 -1.32 2.52; O -1.07 0.93 2.78; Ga -1.88 1.57 -2.11; O -0.22 2.34 -2.32; Zn -3.34 -0.03 -0.02; Zn 2.21 1.52 2.17", "H's_wavenumbers_cm⁻¹": [1341, 1047, 625], "highest_filled_Kohn–Sham_level_with_over_8%_on_H,_where_near_or_over_the_valence_edge_eV": {"r²SCAN": -1.2, "HSE06": -2.1, "DD-PBE0": -3.17, "HISS": -2.91, "HSE06, relaxed": -2.2}, "formation_energy_eV": {"r²SCAN": 1.07, "HSE06": 0.92, "DD-PBE0": 0.44, "HISS": 0.56, "HSE06, relaxed": 0.88}, "of_which_the_images'_correction_in_r²SCAN_eV": 0.14, "to_add_for_a_free_energy_eV": {"for its H, against 0.05 bar of H₂": {"100 °C": 0.3, "250 °C": 0.42}}}, {"charge": "−1", "searched_as": "a hydroxyl beside two trapped electrons", "starting_structures": "88, of which 19 went to another place or bonding, 34 gave electrons to the conduction band and 3 trapped their charge elsewhere in the film", "hydrogen_is": "a hydroxyl", "hydrogen": [{"nearest_O_Å": 0.972, "next_O_Å": 2.63, "between_those_O_Å": 3.51, "nearest_O's_metals": "Zn at 2.02 Å (4 O), Zn at 2.06 Å (4 O), Zn at 2.10 Å (4 O)", "Bader_charge_e": 0.59}], "trapped_electrons": {"of_the_highest_filled_level": "In with 3 O has 32% (and gains 0.90 e)"}, "from_the_chosen_site_Å": 3.16, "film's_change": {"furthest_move": "In by 2.01 Å", "move_over_0.5_Å": "1 In", "bonds_broken": "3 In–O", "bonds_made": "1 In–O"}, "atoms_within_3.5_Å_xyz": "H 0.00 0.00 0.00; O -0.14 0.76 0.58; Zn -0.38 2.24 -0.78; Zn 1.20 0.38 2.16; Zn -2.08 0.84 1.26; O 0.43 -0.99 -2.40; O 2.38 -0.97 1.46; O -1.29 1.43 -2.27; O 0.64 -2.90 0.29; O -3.09 0.49 -0.26; In -1.33 -2.86 0.84; O 3.22 0.82 -0.61; Ga -0.24 0.41 -3.36; In 2.57 -1.05 -2.00; O -0.13 -2.21 2.65", "H's_wavenumbers_cm⁻¹": [3644, 888, 772], "trapped_electrons'_Kohn–Sham_level_eV": {"r²SCAN": 0.02, "HSE06": -0.45, "DD-PBE0": -1.35, "HISS": -0.8, "HSE06, relaxed": -0.65}, "formation_energy_eV": {"r²SCAN": 0.83, "HSE06": 0.54, "DD-PBE0": 0.11, "HISS": 0.31, "HSE06, relaxed": 0.47}, "of_which_the_images'_correction_in_r²SCAN_eV": 0.13, "to_add_for_a_free_energy_eV": {"for its H, against 0.05 bar of H₂": {"100 °C": 0.45}}, "relaxed_at_+1,_in_r²SCAN_at_the_lower_cutoff": {"over_the_form_given_at_+1_eV": 0.42, "film's_furthest_atom_from_its_first_place_Å": 2.15}}], "level_(+1/−1)_from_the_conduction_edge_eV": {"r²SCAN": 0.73, "HSE06": 0.49, "DD-PBE0": 0.04, "HISS": 0.2, "HSE06, relaxed": 0.44}, "that_level_with_each_form_at_−1_eV": {"searched as H⁻ on metal": {"r²SCAN": 0.85, "HSE06": 0.68, "DD-PBE0": 0.21, "HISS": 0.33, "HSE06, relaxed": 0.65}, "searched as a hydroxyl beside two trapped electrons": {"r²SCAN": 0.73, "HSE06": 0.49, "DD-PBE0": 0.04, "HISS": 0.2, "HSE06, relaxed": 0.44}}, "stable_charge_at_the_conduction_edge,_before_any_hop": {"r²SCAN": "+1", "HSE06": "+1", "DD-PBE0": "+1", "HISS": "+1", "HSE06, relaxed": "+1"}, "those_methods_agree_on_it": true, "notes": ["In the second form at −1, in r²SCAN, the highest filled level lies over the conduction edge or within 0.3 eV of it, so in a larger cell the band may take its electrons.", "In the second form at −1, the film doesn't go back once the defect is undone, but in r²SCAN stays 0.65 eV over where it began."], "note_on_the_runs": "A run of rough relaxations has up to four, with the time of all and the steps of the longest.", "run_times": ["rough r²SCAN relaxations of a search, in our DFT code, 30 runs (168 to 169 atoms): 42 to 535 s each on 8 vCPUs (AMD EPYC).", "relaxations with a learned potential, and not DFT, 2 runs (169 atoms): 6 to 8 s each on one shared H100.", "r²SCAN relaxation and single point, in our DFT code, 4 runs (168 to 169 atoms): 225 to 688 s each on 8 vCPUs (AMD EPYC, Intel Xeon).", "single points in HSE06, DD-PBE0, HISS, with the search for lower states, in our DFT code, 3 runs (168 to 169 atoms): 39 to 48 s each on one H200.", "HSE06 relaxation and single point, in our DFT code, 3 runs (168 to 169 atoms): 20 to 22 s each on one H200.", "r²SCAN force constants by finite differences, in our DFT code, 3 runs (169 atoms): 162 to 513 s each on 8 vCPUs (AMD EPYC).", "the molecule H₂ in each method, in our DFT code (2 atoms): 53 s on one H200.", "rough r²SCAN relaxations of a search, in our DFT code, 24 runs (168 to 169 atoms): 148 to 2,336 s each on 4 vCPUs (AMD EPYC, Intel Xeon).", "single points in HSE06, DD-PBE0, HISS, with the search for lower states, in our DFT code (169 atoms): 45 s on one H100.", "HSE06 relaxation and single point, in our DFT code (169 atoms): 34 s on one H100.", "r²SCAN relaxation and single point, in our DFT code (168 atoms): 12 s on one H200.", "single points in r²SCAN, HSE06, DD-PBE0, HISS, with the search for lower states, in our DFT code (168 atoms): 120 s on one H200.", "single points in HSE06, with the search for lower states, in our DFT code (168 atoms): 39 s on one H200."]}